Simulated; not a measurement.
{"material": "amorphous P₀.₆Mg₀.₄O₁.₉ on 4H-SiC", "family": "amorphous insulators on GaN and silicon carbide", "design": {"channel": "4H-SiC", "host": "P", "guest": "Mg", "share": 0.4, "nitrogen": 0}, "what": "one cell of amorphous P₀.₆Mg₀.₄O₁.₉", "formula": "Mg16O76P24", "method": "Quenched from the melt with the learned potential PET-MAD, which also gave the vibrations, and relaxed with its cell in r²SCAN (our DFT code). The gap with vibrations is from one snapshot, so its difference from the gap at rest is noisy. A gap is at Γ. It passes over one filled level for every 20 anions, and up to as many empty ones that are spread over fewer than ten atoms. The optical permittivity is from r²SCAN in VASP.", "check_against_measurements": {"summary": "Barriers for holes were compared with 18 photoemission values from three groups, mostly of simple oxides on GaN. A change of insulator within one group's values was 0.63 eV off, against 1.03 eV for predicting no change, but among the metal oxides alone it was hardly better than predicting no change. Barriers for electrons failed the same check (1.6 eV off, no better than no change), and oxynitrides, the interface's own dipole and the other properties are unchecked.", "properties": {"barrier for holes": {"bar": "missed, with an error in a change of 0.63 eV, where 0.5 was allowed and predicting no change gives 1.03", "least_change_taken_as_resolved": "0.65 eV"}}, "failed": {"barrier for electrons": "an error in a change of 1.63 eV, against a bar of 0.50 and 1.60 for predicting no change"}}, "known_limit": "Against 12 measured cases on GaN and SiC, ten of this method's conduction edges were within about 0.8 eV, as often high as low. MgO's was about 3 eV too low, and that of an oxide of Al and Ti 1.5 eV too high. So a change in the barrier for electrons between insulators was no better than predicting none.", "caveats": ["By our own rule, a cell is partly crystallised if its cations' strongest Bragg peak is over half a perfect crystal's. Glassy ones have 0.15 to 0.4 of it, and some lie between.", "The hybrid's gaps of these glasses can miss those of real films by about 2 eV either way. Silica's is 9.9 eV against a measured 8.9 (Afanas'ev and Stesmans, 2000), and MgO's barriers on GaN are 2.3 eV for holes and 0.1 for electrons, against a measured 1.2 and 2.8 (Supardan and colleagues, 2019)."], "quench_ps": 15.0, "partly_crystallised": false, "density_g_cm3": 2.076, "optical_permittivity_zz": 2.033, "gap_ev": {"r2scan": 5.504, "hse06": 6.524, "dielectric_dependent_pbe0": 9.737, "dielectric_dependent_pbe0_with_vibrations": 9.084}, "cations": {"Mg": {"anions_around": 4.438, "median_bond_angstrom": 1.975}, "P": {"anions_around": 4.0, "median_bond_angstrom": 1.529}}, "largest_force_left_ev_angstrom": 0.037, "structure_from_learned_potential": {"lattice_angstrom": [[12.313, 0.0, 0.0], [0.0, 12.313, 0.0], [0.0, 0.0, 12.313]], "sites_fractional": [["Mg", 0.3444, 0.5871, 0.5056], ["O", 0.7476, 0.0828, 0.7644], ["O", 0.6057, 0.7356, 0.3796], ["O", 0.6407, 0.0392, 0.5395], ["O", 0.498, 0.6834, 0.005], ["O", 0.8108, 0.4789, 0.3845], ["Mg", 0.7587, 0.5495, 0.2477], ["Mg", 0.6235, 0.0162, 0.6991], ["O", 0.3164, 0.0554, 0.5993], ["P", 0.6033, 0.0796, 0.2862], ["O", 0.4965, 0.7311, 0.2086], ["O", 0.2253, 0.3045, 0.3415], ["P", 0.5456, 0.4234, 0.733], ["P", 0.6219, 0.4333, 0.9514], ["O", 0.0223, 0.4952, 0.1519], ["O", 0.568, 0.4254, 0.0589], ["O", 0.833, 0.6817, 0.2912], ["P", 0.0696, 0.8403, 0.185], ["O", 0.809, 0.7254, 0.7081], ["O", 0.4954, 0.8697, 0.9179], ["P", 0.5309, 0.6621, 0.3202], ["Mg", 0.9299, 0.6945, 0.8007], ["O", 0.9499, 0.3629, 0.011], ["O", 0.1916, 0.7491, 0.7153], ["Mg", 0.9805, 0.0109, 0.0068], ["P", 0.4215, 0.6915, 0.1135], ["O", 0.0274, 0.1313, 0.1067], ["O", 0.7888, 0.8855, 0.3204], ["O", 0.9444, 0.8269, 0.2081], ["O", 0.2057, 0.5952, 0.5835], ["O", 0.5116, 0.1538, 0.2562], ["O", 0.9694, 0.2179, 0.531], ["O", 0.4271, 0.6346, 0.3787], ["O", 0.3296, 0.4313, 0.465], ["P", 0.1441, 0.7818, 0.8337], ["P", 0.5343, 0.6527, 0.6878], ["O", 0.0784, 0.8931, 0.0715], ["O", 0.3981, 0.3728, 0.2797], ["O", 0.0404, 0.6115, 0.7136], ["P", 0.2938, 0.4091, 0.3449], ["Mg", 0.1144, 0.5797, 0.2402], ["O", 0.2105, 0.2245, 0.5468], ["P", 0.9838, 0.1825, 0.208], ["O", 0.4012, 0.2131, 0.6976], ["O", 0.4304, 0.6454, 0.6296], ["O", 0.669, 0.7523, 0.9326], ["P", 0.8629, 0.12, 0.7758], ["Mg", 0.1966, 0.7728, 0.0315], ["O", 0.6681, 0.8721, 0.7364], ["O", 0.0285, 0.0202, 0.5061], ["Mg", 0.4868, 0.4654, 0.1864], ["P", 0.8669, 0.7954, 0.3069], ["P", 0.3707, 0.0971, 0.7142], ["P", 0.7376, 0.6454, 0.983], ["O", 0.9246, 0.6076, 0.4976], ["Mg", 0.7853, 0.3255, 0.6536], ["O", 0.9752, 0.308, 0.2068], ["O", 0.5869, 0.5593, 0.274], ["P", 0.7246, 0.7966, 0.6582], ["P", 0.5448, 0.7603, 0.9158], ["Mg", 0.3584, 0.3219, 0.5851], ["O", 0.0835, 0.6525, 0.3742], ["P", 0.8968, 0.4743, 0.4703], ["O", 0.1193, 0.9058, 0.2744], ["O", 0.5731, 0.9721, 0.331], ["O", 0.255, 0.0758, 0.4042], ["O", 0.6835, 0.1418, 0.3687], ["O", 0.8396, 0.9921, 0.0815], ["O", 0.0304, 0.8253, 0.8185], ["O", 0.724, 0.6425, 0.1015], ["O", 0.4667, 0.017, 0.7327], ["O", 0.3952, 0.2001, 0.4743], ["O", 0.6349, 0.3495, 0.7036], ["O", 0.9244, 0.0822, 0.8749], ["O", 0.8244, 0.4389, 0.1537], ["O", 0.5264, 0.4257, 0.8614], ["P", 0.9393, 0.41, 0.1236], ["O", 0.7099, 0.3583, 0.9212], ["O", 0.6193, 0.716, 0.625], ["P", 0.0053, 0.692, 0.4555], ["P", 0.9471, 0.1, 0.5471], ["O", 0.8624, 0.137, 0.2262], ["O", 0.0448, 0.1583, 0.3129], ["O", 0.7242, 0.2292, 0.5462], ["O", 0.1219, 0.7281, 0.1688], ["O", 0.3872, 0.5769, 0.1302], ["O", 0.751, 0.8423, 0.549], ["O", 0.2304, 0.8606, 0.8801], ["O", 0.7738, 0.1843, 0.0477], ["O", 0.8644, 0.246, 0.7748], ["O", 0.3402, 0.7772, 0.0885], ["O", 0.8457, 0.652, 0.9304], ["O", 0.2929, 0.0705, 0.8049], ["O", 0.4391, 0.4221, 0.6765], ["Mg", 0.3804, 0.2139, 0.3158], ["P", 0.1258, 0.6621, 0.6445], ["O", 0.5938, 0.5442, 0.7126], ["O", 0.0048, 0.4257, 0.4353], ["O", 0.6649, 0.5537, 0.9264], ["O", 0.6779, 0.0651, 0.1823], ["Mg", 0.6644, 0.8754, 0.4201], ["O", 0.5114, 0.7033, 0.8052], ["Mg", 0.1091, 0.0228, 0.3725], ["Mg", 0.8421, 0.278, 0.9394], ["P", 0.7899, 0.0935, 0.1254], ["Mg", 0.0831, 0.2859, 0.4347], ["O", 0.0652, 0.7409, 0.5578], ["O", 0.2403, 0.5075, 0.2984], ["O", 0.1456, 0.6852, 0.9104], ["O", 0.9448, 0.7966, 0.4136], ["Mg", 0.3658, 0.9384, 0.8529], ["O", 0.8578, 0.4391, 0.5808], ["O", 0.9285, 0.0745, 0.6718], ["P", 0.7166, 0.1227, 0.4922], ["P", 0.2896, 0.1386, 0.5043], ["O", 0.8344, 0.0685, 0.4871]]}, "structure_after_r2scan": {"lattice_angstrom": [[11.867, 0.327, -0.192], [0.327, 13.103, 0.334], [-0.192, 0.334, 12.098]], "sites_fractional": [["Mg", 0.345, 0.562, 0.5154], ["O", 0.7563, 0.0826, 0.7779], ["O", 0.5983, 0.7018, 0.3987], ["O", 0.6227, 0.0628, 0.5609], ["O", 0.5002, 0.6884, 0.0105], ["O", 0.8122, 0.4985, 0.3836], ["Mg", 0.7678, 0.5484, 0.2339], ["Mg", 0.6273, 0.0216, 0.7184], ["O", 0.3254, 0.0739, 0.6185], ["P", 0.6012, 0.0758, 0.2898], ["O", 0.4931, 0.7227, 0.2194], ["O", 0.2233, 0.304, 0.3321], ["P", 0.5488, 0.4507, 0.7115], ["P", 0.6114, 0.4475, 0.9425], ["O", 0.0257, 0.4859, 0.1367], ["O", 0.5468, 0.4472, 0.0453], ["O", 0.9154, 0.6489, 0.2452], ["P", 0.081, 0.8491, 0.2017], ["O", 0.8004, 0.7224, 0.6934], ["O", 0.4883, 0.8591, 0.8984], ["P", 0.5279, 0.6398, 0.3267], ["Mg", 0.9263, 0.6925, 0.7949], ["O", 0.9477, 0.3602, 0.0045], ["O", 0.203, 0.7224, 0.7291], ["Mg", 0.9902, 0.0266, 0.0255], ["P", 0.4182, 0.6999, 0.1158], ["O", 0.0341, 0.1419, 0.1121], ["O", 0.7683, 0.7901, 0.2857], ["O", 0.9495, 0.8389, 0.218], ["O", 0.2137, 0.5666, 0.6138], ["O", 0.4892, 0.1298, 0.2622], ["O", 0.9599, 0.2136, 0.5237], ["O", 0.4221, 0.6045, 0.378], ["O", 0.3107, 0.4262, 0.4574], ["P", 0.1424, 0.7773, 0.8307], ["P", 0.5189, 0.6694, 0.6788], ["O", 0.0888, 0.9067, 0.087], ["O", 0.3998, 0.373, 0.2788], ["O", 0.0443, 0.6005, 0.736], ["P", 0.2844, 0.4056, 0.3334], ["Mg", 0.0909, 0.5823, 0.2342], ["O", 0.2049, 0.2282, 0.5471], ["P", 0.9886, 0.1912, 0.2111], ["O", 0.3869, 0.2279, 0.7178], ["O", 0.4122, 0.664, 0.6157], ["O", 0.6666, 0.7408, 0.9169], ["P", 0.872, 0.122, 0.7844], ["Mg", 0.1921, 0.7885, 0.0372], ["O", 0.6841, 0.8826, 0.7312], ["O", 0.0297, 0.0255, 0.5118], ["Mg", 0.4721, 0.4753, 0.1829], ["P", 0.8874, 0.7534, 0.2852], ["P", 0.3681, 0.1164, 0.7377], ["P", 0.7394, 0.6394, 0.9753], ["O", 0.9461, 0.5845, 0.5074], ["Mg", 0.7883, 0.32, 0.642], ["O", 0.9841, 0.3094, 0.2064], ["O", 0.5898, 0.552, 0.2688], ["P", 0.7177, 0.8057, 0.6493], ["P", 0.536, 0.753, 0.9078], ["Mg", 0.3545, 0.3256, 0.5863], ["O", 0.1117, 0.6318, 0.3879], ["P", 0.9047, 0.4706, 0.4685], ["O", 0.126, 0.9072, 0.2949], ["O", 0.6023, 0.9663, 0.3275], ["O", 0.264, 0.0851, 0.4178], ["O", 0.6693, 0.1405, 0.3744], ["O", 0.8478, 0.0099, 0.1025], ["O", 0.0246, 0.8132, 0.7927], ["O", 0.7246, 0.6384, 0.0957], ["O", 0.4725, 0.0432, 0.7666], ["O", 0.3991, 0.2086, 0.484], ["O", 0.6455, 0.3801, 0.6931], ["O", 0.9451, 0.086, 0.8835], ["O", 0.8231, 0.4361, 0.1473], ["O", 0.5198, 0.4542, 0.8392], ["P", 0.9421, 0.4072, 0.1154], ["O", 0.6953, 0.3647, 0.9231], ["O", 0.5941, 0.7488, 0.6317], ["P", 0.0232, 0.6659, 0.4625], ["P", 0.9454, 0.1028, 0.5512], ["O", 0.8604, 0.1585, 0.2266], ["O", 0.0511, 0.1594, 0.3197], ["O", 0.7146, 0.2341, 0.5409], ["O", 0.1321, 0.7418, 0.1858], ["O", 0.3729, 0.5967, 0.1291], ["O", 0.7348, 0.8465, 0.5337], ["O", 0.2227, 0.8599, 0.8651], ["O", 0.7711, 0.1869, 0.035], ["O", 0.8615, 0.241, 0.7762], ["O", 0.3449, 0.7934, 0.0853], ["O", 0.8523, 0.6441, 0.9278], ["O", 0.283, 0.083, 0.8208], ["O", 0.4412, 0.4424, 0.6441], ["Mg", 0.3766, 0.221, 0.3186], ["P", 0.135, 0.6395, 0.6662], ["O", 0.5907, 0.5652, 0.6873], ["O", 0.0097, 0.4181, 0.4255], ["O", 0.6698, 0.5538, 0.9191], ["O", 0.6728, 0.0901, 0.1819], ["Mg", 0.6618, 0.835, 0.3921], ["O", 0.4945, 0.6924, 0.8055], ["Mg", 0.1206, 0.0257, 0.3828], ["Mg", 0.8356, 0.2857, 0.9331], ["P", 0.7899, 0.1092, 0.1281], ["Mg", 0.0813, 0.2803, 0.4304], ["O", 0.0735, 0.7153, 0.5669], ["O", 0.227, 0.4947, 0.2704], ["O", 0.1423, 0.6997, 0.9284], ["O", 0.9445, 0.7578, 0.4081], ["Mg", 0.3531, 0.9456, 0.8542], ["O", 0.8667, 0.427, 0.5771], ["O", 0.9406, 0.0834, 0.6808], ["P", 0.7027, 0.1294, 0.5035], ["P", 0.2946, 0.1487, 0.5141], ["O", 0.8246, 0.0707, 0.5043]]}, "run_times": ["r²SCAN and HSE06 on the channel's crystal in our DFT code (8 atoms): 8 s on 16 vCPUs (Intel Xeon).", "melt, quench and vibrations of the glass with PET-MAD, 6 runs (116 atoms): 1,755 to 2,218 s each on 4 vCPUs (AMD EPYC).", "r²SCAN relaxation of the glass in our DFT code, 6 runs (116 atoms): 198 to 965 s each on 16 vCPUs (AMD EPYC, Intel Xeon).", "levels of the glass in our DFT code, once with HSE06 and twice with dielectric-dependent PBE0, 6 runs (116 atoms): 274 to 875 s each on 16 vCPUs (AMD EPYC, Intel Xeon).", "melt and quench of the insulator on the channel with PET-MAD, 10 runs (287 atoms): 833 to 3,033 s each on 16 vCPUs (AMD EPYC, Intel Xeon).", "r²SCAN relaxation of the stack in our DFT code, 10 runs (383 atoms): 229 to 535 s each on 16 vCPUs (AMD EPYC, Intel Xeon)."]}